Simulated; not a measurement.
{"material": "amorphous Nd₂Ti₂O₇ on monolayer WSe₂", "family": "amorphous insulators on monolayer channels", "design": {"channel": "WSe2", "host": "Ti", "guest": "Nd", "share": 0.5, "nitrogen": 0}, "what": "one periodic stack of amorphous Nd₂Ti₂O₇ and monolayer WSe₂, with two interfaces", "formula": "Nd22Ti22W12H8O81Se24", "method": "A stack is periodic, with one perfect trigonal prismatic sheet of 12 formula units between the two faces of a film of the insulator. The film was melted and quenched alone by the learned potential PET-MAD, with every mass set to 25 u, and four hydrogens on each face, which extra anions balance (two H₂O in an oxide). Restraints kept it within 21 Å, the anions apart, and each hydrogen on an anion near its face. That potential, with D3's dispersion, laid the sheet on the film and set the stack's height. Then r²SCAN+rVV10 relaxed its atoms for up to about eight steps at Γ, and r²SCAN at one other k-point lined up the sheet and the film's middle by the potentials at their atoms. The insulator's edges are medians over 6 cells of the glass alone, which PET-MAD quenched and r²SCAN relaxed. They are from PBE0 with 1/ε∞ of exact exchange, in one snapshot of PET-MAD's zero-point and 300 K vibrations. The sheet is cut from the 2H crystal, as r²SCAN+rVV10 relaxes that. Its edges are the free sheet's in HSE06, each moved as spin–orbit coupling moves r²SCAN's. The code is our DFT code, but for the crystal, the spin–orbit shifts and the glass's ε∞, which are VASP's.", "check_against_measurements": {"summary": "This method failed its check, against 20 barriers for holes by photoemission on MoS₂ and WS₂ of one or more layers. A change of insulator was 1.31 eV off (root mean square), where 0.5 was allowed and predicting no change gives 1.28. The values were 1.0 eV off, and the worst, one each of TiO₂ and ZnO, 2.5 eV. Three changes of channel on silica were 0.95 eV off, against 0.57. Six conduction edges by internal photoemission were from 0.4 eV too low to 1.4 eV too high. These figures are from before hydrogen was tethered to the anions in the melt. The channel's gap, which the barrier for electrons subtracts, is unchecked, as are the density, the permittivity and the bonds.", "properties": {}}, "known_limit": "Where our DFT code holds a lanthanide's 4f shell in the core, it uses pslibrary's PAW files with an added f projector. That projector was set by agreement with VASP, so a repeat in VASP isn't wholly independent.", "caveats": ["The barriers rest on the dipoles of the film's faces, which the potential and the assumed amount of hydrogen set, and the standard errors leave that out. The potential feels no long-range field, and nothing keeps a film unpolarised. So a stack's barriers are for the film's middle, between faces whose own can differ by 2 eV. An insulator that is grown on a sheet may meet it quite differently, and its screening of the sheet's gap isn't included.", "A stack has a gap if r²SCAN gives it over 0.3 eV at its one k-point. The others are averaged in, and the mean is unsound if they are the majority.", "The learned potential treated Nd as La. DFT has Nd with its 4f shell in the core, so the edges leave out any 4f levels.", "By our own rule, a cell is partly crystallised if its cations' strongest Bragg peak is over half a perfect crystal's. Glassy ones have 0.15 to 0.4 of it, and some lie between.", "The hybrid's gaps of these glasses can miss those of real films by about 2 eV either way. Silica's is 9.9 eV against a measured 8.9 (Afanas'ev and Stesmans, 2000).", "The quick quench leaves defects in some films, such as molecules of water, or silicon with under four anions."], "this_stack": {"electron_barrier_ev": 2.19, "hole_barrier_ev": 1.247, "r2scan_gap_at_one_k_point_ev": 1.929}, "mean_of_all_stacks": {"electron_barrier_ev": 1.732, "hole_barrier_ev": 1.704, "percent_with_a_gap": 100.0}, "partly_crystallised": false, "strongest_bragg_peak_of_the_cations": 0.209, "closest_pair_across_without_hydrogen": {"atoms": "Se–O", "angstrom": 3.0}, "hydrogens_on_no_anion": 0, "oxygens_with_two_or_more_hydrogens": 1, "quench_ps": 15.3, "structure_from_learned_potential": {"lattice_angstrom": [[11.424, 0.0, 0.0], [-5.712, 9.894, 0.0], [0.0, 0.0, 25.087]], "sites_fractional": [["W", 0.1552, 0.6611, 0.0697], ["Se", 0.8235, 0.329, 0.004], ["Se", 0.8214, 0.3271, 0.1379], ["W", 0.3252, 0.9972, 0.069], ["Se", 0.9887, 0.6606, 0.0037], ["Se", 0.9904, 0.6628, 0.1365], ["W", 0.1571, 0.1634, 0.0711], ["Se", 0.822, 0.8276, 0.0039], ["Se", 0.8241, 0.8284, 0.137], ["W", 0.3238, 0.4956, 0.0713], ["Se", 0.9877, 0.1621, 0.0069], ["Se", 0.989, 0.1614, 0.1373], ["W", 0.4911, 0.8287, 0.0704], ["Se", 0.1562, 0.4937, 0.0047], ["Se", 0.1571, 0.4972, 0.1374], ["W", 0.4897, 0.3266, 0.0712], ["Se", 0.1563, 0.9964, 0.0037], ["Se", 0.1581, 0.9965, 0.1342], ["W", 0.6567, 0.6623, 0.071], ["Se", 0.3241, 0.3278, 0.0057], ["Se", 0.3235, 0.3289, 0.1377], ["W", 0.8211, 0.9932, 0.0711], ["Se", 0.4902, 0.6613, 0.0047], ["Se", 0.4906, 0.663, 0.1374], ["W", 0.6565, 0.1618, 0.0705], ["Se", 0.3237, 0.8279, 0.0035], ["Se", 0.323, 0.8297, 0.1345], ["W", 0.8237, 0.4942, 0.071], ["Se", 0.4919, 0.1633, 0.0033], ["Se", 0.4893, 0.1602, 0.1369], ["W", 0.9889, 0.8278, 0.0697], ["Se", 0.6563, 0.4943, 0.0059], ["Se", 0.6563, 0.4947, 0.137], ["W", 0.9887, 0.33, 0.0716], ["Se", 0.6564, 0.995, 0.0043], ["Se", 0.6558, 0.9948, 0.1375], ["Ti", 0.3027, 0.0068, 0.5052], ["Ti", 0.2713, 0.1741, 0.3934], ["Nd", 0.2505, 0.7986, 0.7812], ["Ti", 0.2501, 0.3006, 0.6622], ["O", 0.8857, 0.818, 0.4165], ["O", 0.874, 0.347, 0.763], ["O", 0.2364, 0.2992, 0.8079], ["O", 0.1974, 0.9964, 0.3694], ["Nd", 0.8288, 0.4573, 0.8282], ["Nd", 0.5863, 0.6629, 0.649], ["Nd", 0.1975, 0.5937, 0.6445], ["O", 0.2338, 0.2525, 0.3303], ["O", 0.2393, 0.4312, 0.696], ["Nd", 0.856, 0.8209, 0.837], ["O", 0.3541, 0.0269, 0.2739], ["O", 0.2444, 0.8067, 0.3401], ["O", 0.9527, 0.505, 0.3699], ["Ti", 0.048, 0.6858, 0.5545], ["Ti", 0.5686, 0.3807, 0.3935], ["O", 0.5312, 0.5315, 0.7329], ["O", 0.9647, 0.2525, 0.3093], ["O", 0.1694, 0.6446, 0.4432], ["O", 0.8268, 0.0027, 0.8799], ["Ti", 0.8449, 0.4151, 0.4309], ["O", 0.3786, 0.8666, 0.6919], ["O", 0.6864, 0.5334, 0.8741], ["O", 0.7622, 0.9672, 0.4098], ["O", 0.7377, 0.5935, 0.263], ["O", 0.6174, 0.9435, 0.6122], ["O", 0.7513, 0.2595, 0.5831], ["Ti", 0.7695, 0.9498, 0.5626], ["O", 0.7766, 0.0724, 0.7003], ["O", 0.3917, 0.3538, 0.4194], ["O", 0.9942, 0.391, 0.6457], ["O", 0.1098, 0.6205, 0.7261], ["Ti", 0.9053, 0.9764, 0.4392], ["O", 0.5404, 0.6858, 0.3055], ["Ti", 0.835, 0.5288, 0.3066], ["O", 0.9328, 0.7021, 0.3271], ["O", 0.3949, 0.6284, 0.5905], ["O", 0.9231, 0.4563, 0.2714], ["O", 0.0702, 0.0062, 0.8544], ["O", 0.9011, 0.5874, 0.4594], ["O", 0.3447, 0.6299, 0.7892], ["Nd", 0.9766, 0.2902, 0.5645], ["O", 0.1374, 0.4166, 0.3883], ["O", 0.5189, 0.5304, 0.5148], ["O", 0.4377, 0.1862, 0.3731], ["O", 0.3386, 0.578, 0.4668], ["Ti", 0.049, 0.1571, 0.3338], ["O", 0.4952, 0.0746, 0.5201], ["Ti", 0.5626, 0.9662, 0.6833], ["Nd", 0.6162, 0.0486, 0.4416], ["O", 0.3478, 0.2112, 0.6989], ["O", 0.1471, 0.3336, 0.4968], ["O", 0.3566, 0.9262, 0.4357], ["Ti", 0.6128, 0.0945, 0.5741], ["O", 0.1979, 0.5482, 0.295], ["Nd", 0.1703, 0.0862, 0.7712], ["O", 0.9053, 0.9827, 0.764], ["O", 0.6963, 0.9574, 0.2948], ["O", 0.0674, 0.8726, 0.2457], ["O", 0.6576, 0.2078, 0.8417], ["O", 0.5286, 0.0068, 0.347], ["O", 0.8761, 0.6419, 0.5664], ["O", 0.1487, 0.8384, 0.5093], ["Nd", 0.7826, 0.1103, 0.801], ["Ti", 0.8963, 0.0067, 0.6887], ["Nd", 0.0684, 0.7632, 0.4054], ["O", 0.741, 0.0703, 0.5242], ["O", 0.0856, 0.1308, 0.687], ["Ti", 0.5258, 0.386, 0.7035], ["O", 0.5298, 0.0955, 0.6382], ["Nd", 0.2886, 0.9977, 0.6511], ["Ti", 0.5212, 0.8393, 0.3092], ["O", 0.4396, 0.7548, 0.3822], ["Nd", 0.1198, 0.4317, 0.7753], ["O", 0.6615, 0.3738, 0.4501], ["O", 0.3136, 0.4396, 0.8962], ["O", 0.8819, 0.6599, 0.7857], ["Ti", 0.0456, 0.4384, 0.3259], ["O", 0.0597, 0.121, 0.4058], ["O", 0.6566, 0.7584, 0.5588], ["Nd", 0.1008, 0.2061, 0.8877], ["O", 0.2643, 0.1169, 0.4664], ["Nd", 0.7715, 0.7854, 0.3262], ["O", 0.8944, 0.0574, 0.6085], ["Nd", 0.2011, 0.745, 0.2549], ["O", 0.0946, 0.5548, 0.5544], ["Nd", 0.7811, 0.3007, 0.6776], ["Nd", 0.9407, 0.6955, 0.6966], ["O", 0.4905, 0.822, 0.4943], ["Ti", 0.4719, 0.6623, 0.5271], ["Nd", 0.4664, 0.4743, 0.8246], ["Nd", 0.7231, 0.1792, 0.3065], ["O", 0.8812, 0.9342, 0.5099], ["O", 0.9835, 0.275, 0.8419], ["O", 0.5439, 0.3248, 0.7777], ["Ti", 0.3542, 0.9904, 0.3481], ["O", 0.4462, 0.4128, 0.6397], ["O", 0.9464, 0.3755, 0.4736], ["O", 0.6811, 0.3839, 0.3345], ["O", 0.083, 0.5911, 0.8418], ["O", 0.5137, 0.909, 0.805], ["O", 0.4204, 0.8217, 0.2529], ["O", 0.1889, 0.2957, 0.5967], ["O", 0.2937, 0.0873, 0.5664], ["O", 0.5939, 0.1124, 0.7359], ["O", 0.6211, 0.7244, 0.8226], ["O", 0.9757, 0.9993, 0.3032], ["O", 0.1365, 0.8871, 0.7246], ["O", 0.3464, 0.0388, 0.8041], ["Nd", 0.3295, 0.3123, 0.5256], ["O", 0.7004, 0.4567, 0.6817], ["Ti", 0.5234, 0.1564, 0.7932], ["Ti", 0.3537, 0.7561, 0.4419], ["O", 0.6164, 0.5572, 0.3847], ["O", 0.8292, 0.8273, 0.6707], ["Nd", 0.3838, 0.5245, 0.3634], ["Ti", 0.5166, 0.7652, 0.7817], ["O", 0.5693, 0.8083, 0.7099], ["O", 0.122, 0.7586, 0.6203], ["O", 0.7655, 0.2372, 0.3927], ["Ti", 0.1388, 0.4629, 0.458], ["Nd", 0.755, 0.6509, 0.494], ["H", 0.0762, 0.9193, 0.2125], ["H", 0.6468, 0.5319, 0.2512], ["H", 0.0404, 0.9204, 0.2721], ["H", 0.3017, 0.0705, 0.2673], ["H", 0.7604, 0.9831, 0.9073], ["H", 0.1185, 0.583, 0.8756], ["H", 0.6682, 0.5127, 0.9117], ["H", 0.3437, 0.4991, 0.9265]]}, "structure_after_r2scan": {"lattice_angstrom": [[11.424, 0.0, 0.0], [-5.712, 9.894, 0.0], [0.0, 0.0, 25.087]], "sites_fractional": [["W", 0.1183, 0.6614, 0.073], ["Se", 0.7862, 0.3284, 0.0072], ["Se", 0.7856, 0.3281, 0.1407], ["W", 0.2871, 0.9966, 0.0729], ["Se", 0.9516, 0.661, 0.0065], ["Se", 0.9526, 0.6617, 0.1403], ["W", 0.118, 0.1626, 0.0743], ["Se", 0.7852, 0.8279, 0.0069], ["Se", 0.7864, 0.8285, 0.1408], ["W", 0.2868, 0.4957, 0.0743], ["Se", 0.952, 0.1622, 0.0072], ["Se", 0.9511, 0.1615, 0.141], ["W", 0.4535, 0.8283, 0.0739], ["Se", 0.1198, 0.4944, 0.0071], ["Se", 0.1199, 0.4962, 0.1405], ["W", 0.4522, 0.327, 0.0741], ["Se", 0.1188, 0.9961, 0.0069], ["Se", 0.1197, 0.9963, 0.1386], ["W", 0.6192, 0.6622, 0.0741], ["Se", 0.2849, 0.3268, 0.0086], ["Se", 0.286, 0.3286, 0.1411], ["W", 0.7856, 0.9946, 0.0738], ["Se", 0.4531, 0.662, 0.0074], ["Se", 0.4533, 0.6626, 0.1412], ["W", 0.6193, 0.1613, 0.0737], ["Se", 0.2866, 0.8287, 0.0068], ["Se", 0.2858, 0.8293, 0.1389], ["W", 0.7863, 0.495, 0.0739], ["Se", 0.4537, 0.1626, 0.0066], ["Se", 0.4528, 0.161, 0.1406], ["W", 0.9516, 0.8274, 0.0733], ["Se", 0.6187, 0.4947, 0.0077], ["Se", 0.619, 0.4947, 0.1404], ["W", 0.9525, 0.3287, 0.0741], ["Se", 0.6194, 0.9948, 0.007], ["Se", 0.6193, 0.9946, 0.1408], ["Ti", 0.3272, 0.0125, 0.5041], ["Ti", 0.2953, 0.1791, 0.3951], ["Nd", 0.2212, 0.7899, 0.7716], ["Ti", 0.2492, 0.3033, 0.6674], ["O", 0.8942, 0.7998, 0.4281], ["O", 0.8757, 0.3377, 0.7559], ["O", 0.2439, 0.303, 0.8021], ["O", 0.215, 0.9896, 0.3815], ["Nd", 0.8079, 0.4718, 0.7977], ["Nd", 0.578, 0.6629, 0.6465], ["Nd", 0.207, 0.6047, 0.6411], ["O", 0.2362, 0.2345, 0.3319], ["O", 0.2686, 0.4601, 0.6926], ["Nd", 0.8418, 0.8223, 0.8262], ["O", 0.3424, 0.999, 0.2805], ["O", 0.2542, 0.7924, 0.3493], ["O", 0.9653, 0.4972, 0.3767], ["Ti", 0.0597, 0.686, 0.55], ["Ti", 0.5905, 0.3883, 0.3891], ["O", 0.5445, 0.5326, 0.7266], ["O", 0.9775, 0.2586, 0.3147], ["O", 0.189, 0.6381, 0.4469], ["O", 0.7931, 0.9847, 0.8714], ["Ti", 0.868, 0.4162, 0.4389], ["O", 0.3748, 0.8644, 0.6926], ["O", 0.7005, 0.5503, 0.862], ["O", 0.7824, 0.9528, 0.4119], ["O", 0.7717, 0.6123, 0.2632], ["O", 0.6265, 0.93, 0.6143], ["O", 0.7716, 0.2477, 0.5786], ["Ti", 0.7907, 0.9404, 0.5709], ["O", 0.766, 0.0703, 0.7019], ["O", 0.4175, 0.3626, 0.4121], ["O", 0.0135, 0.3902, 0.6476], ["O", 0.088, 0.6205, 0.7143], ["Ti", 0.9227, 0.964, 0.4475], ["O", 0.5657, 0.6961, 0.3018], ["Ti", 0.86, 0.5425, 0.3085], ["O", 0.9412, 0.7033, 0.3392], ["O", 0.399, 0.6166, 0.586], ["O", 0.9878, 0.5139, 0.2757], ["O", 0.06, 0.012, 0.8496], ["O", 0.9399, 0.5903, 0.4776], ["O", 0.3205, 0.6468, 0.7855], ["Nd", 0.0025, 0.2964, 0.5663], ["O", 0.1589, 0.4084, 0.3892], ["O", 0.5328, 0.5185, 0.513], ["O", 0.4555, 0.1865, 0.3707], ["O", 0.3671, 0.5767, 0.4574], ["Ti", 0.0553, 0.15, 0.3414], ["O", 0.5205, 0.0728, 0.5166], ["Ti", 0.5633, 0.9651, 0.6835], ["Nd", 0.6296, 0.0227, 0.4435], ["O", 0.3439, 0.213, 0.6965], ["O", 0.1866, 0.3474, 0.5029], ["O", 0.3809, 0.926, 0.436], ["Ti", 0.6316, 0.0814, 0.5712], ["O", 0.2325, 0.5476, 0.3005], ["Nd", 0.1618, 0.0818, 0.7675], ["O", 0.8969, 0.9736, 0.758], ["O", 0.7187, 0.9727, 0.2956], ["O", 0.0677, 0.848, 0.2502], ["O", 0.654, 0.2121, 0.8353], ["O", 0.5447, 0.0073, 0.3496], ["O", 0.8939, 0.6491, 0.5775], ["O", 0.1652, 0.8462, 0.505], ["Nd", 0.7823, 0.1218, 0.7994], ["Ti", 0.8935, 0.017, 0.6863], ["Nd", 0.0833, 0.7564, 0.4137], ["O", 0.7492, 0.0404, 0.5245], ["O", 0.0808, 0.165, 0.6965], ["Ti", 0.5368, 0.3859, 0.6983], ["O", 0.5399, 0.0849, 0.6327], ["Nd", 0.3037, 0.0018, 0.6505], ["Ti", 0.5447, 0.8464, 0.3062], ["O", 0.4727, 0.763, 0.381], ["Nd", 0.1092, 0.4295, 0.7643], ["O", 0.6954, 0.4166, 0.4476], ["O", 0.3421, 0.43, 0.896], ["O", 0.8809, 0.6851, 0.7685], ["Ti", 0.0736, 0.4448, 0.3301], ["O", 0.0722, 0.1123, 0.413], ["O", 0.6653, 0.7468, 0.5569], ["Nd", 0.1206, 0.2222, 0.8793], ["O", 0.3073, 0.1413, 0.4697], ["Nd", 0.7839, 0.7876, 0.3354], ["O", 0.9085, 0.0836, 0.6117], ["Nd", 0.2164, 0.7421, 0.2643], ["O", 0.1048, 0.5558, 0.5574], ["Nd", 0.791, 0.2935, 0.6711], ["Nd", 0.9487, 0.709, 0.6776], ["O", 0.4967, 0.8116, 0.4944], ["Ti", 0.4867, 0.6524, 0.5243], ["Nd", 0.4707, 0.4734, 0.8166], ["Nd", 0.7394, 0.1856, 0.3198], ["O", 0.908, 0.9321, 0.5193], ["O", 0.9944, 0.2768, 0.8352], ["O", 0.5391, 0.3261, 0.7759], ["Ti", 0.3658, 0.9816, 0.3566], ["O", 0.4704, 0.4126, 0.6333], ["O", 0.9748, 0.3712, 0.4766], ["O", 0.7056, 0.3817, 0.3291], ["O", 0.0495, 0.5814, 0.8255], ["O", 0.5336, 0.9319, 0.7966], ["O", 0.4361, 0.8241, 0.2514], ["O", 0.1955, 0.2783, 0.6004], ["O", 0.3199, 0.0874, 0.5665], ["O", 0.5872, 0.1274, 0.7279], ["O", 0.5977, 0.7138, 0.8178], ["O", 0.9843, 0.9921, 0.3108], ["O", 0.1316, 0.899, 0.7133], ["O", 0.3346, 0.0304, 0.7968], ["Nd", 0.3547, 0.3092, 0.5381], ["O", 0.721, 0.4493, 0.6892], ["Ti", 0.5156, 0.1513, 0.7887], ["Ti", 0.371, 0.7498, 0.4391], ["O", 0.6325, 0.5581, 0.372], ["O", 0.8239, 0.8454, 0.654], ["Nd", 0.4065, 0.5339, 0.3615], ["Ti", 0.5007, 0.7689, 0.7789], ["O", 0.557, 0.7977, 0.7077], ["O", 0.1481, 0.7761, 0.6133], ["O", 0.7668, 0.2361, 0.4077], ["Ti", 0.1659, 0.4582, 0.4589], ["Nd", 0.7695, 0.6373, 0.5022], ["H", 0.0874, 0.9162, 0.2232], ["H", 0.6787, 0.5533, 0.2532], ["H", 0.0454, 0.886, 0.2812], ["H", 0.2961, 0.0496, 0.2757], ["H", 0.707, 0.9451, 0.8893], ["H", 0.071, 0.5632, 0.8606], ["H", 0.6848, 0.5235, 0.8989], ["H", 0.3694, 0.498, 0.9232]]}, "definitions": "The barrier for holes is the channel's valence edge less the insulator's, and that for electrons is the insulator's conduction edge less the channel's. By our own rule, the glass's valence edge passes over one filled level for every 20 anions, which in oxides usually puts it 0.2 to 0.7 eV under the highest, and with nitrogen can put it further. Its conduction edge passes over up to as many empty levels that are spread over fewer than ten atoms.", "run_times": ["r²SCAN and HSE06 on the channel in our DFT code, 2 runs (3 to 12 atoms): 24 to 45 s each on 16 vCPUs (AMD EPYC, Intel Xeon).", "melt, quench and vibrations of the glass with PET-MAD, 6 runs (99 atoms): 1,005 to 1,833 s each on 4 vCPUs (AMD EPYC, Intel Xeon).", "r²SCAN relaxation of the glass in our DFT code, 6 runs (99 atoms): 163 to 929 s each on 16 vCPUs (AMD EPYC, Intel Xeon).", "levels of the glass in our DFT code, once with HSE06 and twice with dielectric-dependent PBE0, 6 runs (99 atoms): 254 to 757 s each on 16 vCPUs (AMD EPYC, Intel Xeon).", "melt and quench of the film with PET-MAD, 16 runs (133 atoms): 672 to 4,160 s each on 4 vCPUs (AMD EPYC, Intel Xeon).", "relaxation of the sheet on the film with PET-MAD and D3, 16 runs (169 atoms): 341 to 634 s each on 4 vCPUs (AMD EPYC, Intel Xeon).", "r²SCAN+rVV10 relaxation of the stack in our DFT code, 16 runs (169 atoms): 128 to 305 s each on 16 vCPUs (AMD EPYC, Intel Xeon)."]}